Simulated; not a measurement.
{"formula": "K3O(NO2)", "space_group": "I4cm", "property": "surface energy and band edges", "of": {"face": "(1 1 0)", "terminations": ["K, with K2O2 at 0.64 Å beneath it as cut", "O, with K2O2N2 at 1.07 Å beneath it as cut"]}, "method": {"name": "r²SCAN on a slab, with HSE06 for the band edges that are marked so", "program": "dft", "known_error": "In our tests on ten faces, ionisation energies were on average 0.4 eV off in HSE06 and 0.8 in r²SCAN, and up to 1.1 and 1.7 too low (MgO), and seven faces' affinities 0.3 and 0.4 eV off on average, and up to 0.9 and 1.2; the surface energy is untested."}, "notes": ["The cut breaks 19.1 K–O (2.61 to 3.16 Å) and 1.9 K–N (3.03 Å) bonds per nm², for the two new faces together.", "The slab's two sides differ, so its energy and stress are their means, and any pair of numbers is in the order of the terminations.", "The slab is bare and stoichiometric. A learned potential (PET-OMat) chose its cut and starting positions, from which r²SCAN relaxed it, with its middle held. A reconstruction may have been missed."], "caution": "The crystal's structure or ground state is in some doubt; see the notes after the results.", "values": {"mean_surface_energy_J_per_m2": 0.27, "ionisation_energy_eV": [2.36, 2.84], "electron_affinity_eV": [2.04, 2.52], "ionisation_energy_hse06_eV": [3.04, 3.36], "electron_affinity_hse06_eV": [1.72, 2.05], "mean_tensile_surface_stress_averaged_over_directions_N_per_m": 0.3, "outer_atoms_move_out_from_slab_middle_A": [{"K": 0.05}, {"O": -0.21}]}, "structure": {"cell": {"a": 7.157, "c": 10.37}, "sites": [["K", "4a", 0, 0, 0], ["K", "8c", 0.1868, 0.6868, 0.2603], ["N", "4b", 0.5, 0, 0.0314], ["O", "4a", 0, 0, 0.2462], ["O", "8c", 0.1054, 0.6054, 0.9657]], "relaxed_in": "r²SCAN", "starting_structure": "a measured one from the Crystallography Open Database", "slab": {"atoms": 56, "thickness_A": 20.2, "surface_cell": {"a": 7.25, "b": 7.25, "gamma": 91.4}}}, "ground_state": {"method": "r²SCAN", "program": "dft", "energy_above_hull_meV_per_atom": 22, "magnetic_order": "none"}, "notes_on_the_results": {"notes": ["The remaining notes are on the crystal's structure and ground state.", "In r²SCAN, a gap as narrow as this crystal's is often half the real one, or less."]}, "run_times": {"this_property": ["The learned potential PET-OMat, first guess at the structure, which DFT may not use (14 atoms): 10 s on 4 vCPUs (AMD EPYC).", "The learned potential PET-OMat, screening and relaxations of candidate slabs, 4 runs (at most 128 atoms): from 84 s (1 face) to 6.3 min (12 faces) on 16 vCPUs, summing to 14 min.", "r²SCAN single point, 21 runs: from 16 s (42 atoms, 9 k-points, cell with vacuum) to 7.1 min (112 atoms, 30 k-points, cell with vacuum) on 16 vCPUs, summing to 25 min.", "r²SCAN single point, 5 runs: from 16 s (14 atoms, 135 k-points) to 45 s (42 atoms, 6 k-points, cell with vacuum) on 4 vCPUs (AMD EPYC), summing to 2.2 min.", "r²SCAN relaxation in a fixed cell, 8 runs (cell with vacuum): from 37 s (56 atoms, 16 k-points, 6 steps) to 4.5 min (112 atoms, 6 k-points, 9 steps) on 16 vCPUs, summing to 13 min.", "r²SCAN single point with band energies, 4 runs (cell with vacuum): from 62 s (56 atoms, 16 k-points, bands at 13 k-points) to 4.7 min (112 atoms, 9 k-points, bands at 14 k-points) on 16 vCPUs, summing to 9.8 min.", "r²SCAN single point with band energies (14 atoms, 75 k-points, bands at 1 k-point): 11 s on 4 vCPUs (AMD EPYC).", "HSE06 single point with band energies (14 atoms, 75 k-points, bands at 1 k-point): 16 s on 16 vCPUs (AMD EPYC).", "HSE06 single point, 4 runs (cell with vacuum): from 1.8 min (42 atoms, 6 k-points) to 2.8 min (70 atoms, 4 k-points) on 16 vCPUs, summing to 8.5 min.", "Together these used 19 vCPU-hours.", "These runs were for 6 cuts of its faces together."]}}